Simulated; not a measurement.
{"formula": "Ca5Sn2Sb", "space_group": "I4/mcm", "property": "Mössbauer parameters", "of": {"nucleus": "119Sn"}, "method": {"name": "r²SCAN", "program": "dft", "known_error": "In our tests its isomer shifts missed 27 measured ones by 0.12 mm/s on average, and its splittings were typically a quarter off, and too large for tin(II)."}, "notes": ["The parameters are for atoms at rest. Velocities are for the γ ray of 23.87 keV. The splitting has the sign of eQVzz, for the excited level's tabulated quadrupole moment Q of −132 mb (Stone, IAEA, INDC(NDS)-0833, 2021).", "The hyperfine field rests on the calculated magnetic order, leaves out its orbital and dipolar parts, and isn't given as a value. At Sb in Pd₂MnSb it was 15% too large (Phys. Rev. C 13, OSTI 7362589).", "The isomer shift is against CaSnO₃ or SnO₂, from the density at the nucleus by a straight line that is fitted to the measured shifts of 27 sites. How well it ranks similar crystals hasn't been tested.", "Spin–orbit coupling is left out, which can move the gradients at and beside Sn and Sb. In our tests it moved some heavy elements' by next to nothing, and Bi's in Bi₂Se₃ by over half.", "The gradients are those of the magnetic state, whose order, uneven filling of the orbitals or slight distortion can give a site a gradient or an asymmetry that the structure's symmetry forbids.", "The remaining notes are on the crystal's structure and ground state.", "r²SCAN can choose the wrong magnetic order, or give one to a crystal that really has none."], "caution": "The crystal's structure or ground state is in some doubt; see the notes after the results.", "values": {"sites": {"Sn": {"isomer_shift_mm_per_s": 1.85, "quadrupole_splitting_mm_per_s": -1.78, "Vzz_1e21_V_per_m2": 21.2, "asymmetry": 0.28, "Vzz_axis": "at right angles to c (towards a neighbouring Sn)", "contact_hyperfine_field_T": null}}}, "structure": {"cell": {"a": 8.151, "c": 15.023}, "sites": [["Ca", "4c", 0, 0, 0], ["Ca", "16l", 0.168, 0.668, 0.1454], ["Sn", "8h", 0.3731, 0.8731, 0], ["Sb", "4a", 0, 0, 0.25]], "relaxed_in": "r²SCAN", "starting_structure": "a calculated one from the Alexandria database"}, "ground_state": {"method": "r²SCAN", "program": "dft", "energy_above_hull_meV_per_atom": 10, "magnetic_order": "antiferromagnetic"}, "notes_on_the_results": {"notes": ["At Sn the calculation gives a contact hyperfine field of zero.", "By Löwdin's projections, Sn's valence shell holds 1.41 s and 3.49 p electrons, of which the p orbital along the axis of Vzz holds 0.90 electrons, and the two across it 1.29 each on average. These counts move charge from anions to cations, so they compare only between sites with like neighbours, and to about 0.03 electron. In our tests such counts followed large changes of a gradient, but not always those of about 10%. In a few test crystals an s electron was worth about +3.6 mm/s of shift, and a p electron −0.4.", "The remaining notes are on the crystal's structure and ground state.", "The ground state's band edges weren't searched for again with spin–orbit coupling, so its gap with that may be too wide.", "In r²SCAN, a gap as narrow as this crystal's is often half the real one, or less."]}, "run_times": {"this_property": ["r²SCAN single point with electric field gradients (32 atoms, 100 k-points, spin-polarised): 72 s on 16 vCPUs (AMD EPYC).", "r²SCAN single point (32 atoms, 100 k-points, spin-polarised): 1.7 min on 16 vCPUs (AMD EPYC).", "Together these used 46 vCPU-minutes."]}}